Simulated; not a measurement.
{"formula": "BiMnO3", "space_group": "C2/c", "property": "a first look at the phonon spectrum and its stability", "method": {"name": "harmonic phonons in a learned potential, starting from the crystal as relaxed in r²SCAN+U (U = 1.7 eV on Mn)", "program": "the learned potential PET-OMat", "settings": {"potential": "PET-OMat"}, "run_in": "PET-OMat", "by_quantity": ["standard entropy: PET-OMat, harmonic, on a structure that the potential relaxed and DFT didn't, at 298 K", "heat capacity: PET-OMat, harmonic, at constant volume, on a structure that the potential relaxed and DFT didn't, at 298 K", "highest phonon at Γ without LO–TO splitting: PET-OMat, harmonic, on a structure that the potential relaxed and DFT didn't"], "in_general": "The potential, and not DFT, relaxes the crystal. Force constants come from moving each atom in a supercell. A potential has no electric fields or spins, so the LO–TO splitting is missing. In PET-MAD, 14 of 217 non-magnetic crystals known at room temperature have imaginary modes, and nine in ten of the stable ones' entropies lie within 8% of measured ones (CRC Handbook; Robie and Hemingway, 1995). The potential gives the forces, and no DFT is run. Our own scripts relax the crystal, and find the force constants and frequencies at the calculated wavevectors. phonopy interpolates, and the scripts sum over its modes."}, "notes": ["Dispersion: every mode's frequency in cm⁻¹ along three lines from Γ, in the reciprocal axes of the conventional cell, up to the wave that doubles the primitive cell. A point with * is interpolated."], "values": {"has_no_imaginary_phonon_by_a_learned_potential": true, "lowest_optical_phonon_at_Γ_(negative_if_imaginary)_by_a_learned_potential_in_cm⁻¹": 36, "highest_phonon_at_Γ_without_the_LO_shift_by_a_learned_potential_in_cm⁻¹": 551, "lowest_phonon_among_the_waves_that_double_the_cell_(negative_if_imaginary)_by_a_learned_potential_in_cm⁻¹": 33, "most_imaginary_phonon_(negative_or_0_if_there_is_none)_by_a_learned_potential_in_cm⁻¹": 0, "top_of_the_phonon_spectrum_by_a_learned_potential_in_cm⁻¹": 556, "mean_phonon_frequency_by_a_learned_potential_in_cm⁻¹": 282, "ratio_of_the_lowest_phonon_gap's_upper_edge_to_its_lower_(1_if_there_is_no_gap)_by_a_learned_potential": 1, "zero-point_energy_by_a_learned_potential_in_meV_per_atom": 52.5, "vibrational_entropy_at_298_K_by_a_learned_potential_in_J/(K·mol_of_atoms)": 24.7, "harmonic_heat_capacity_at_298_K_by_a_learned_potential_in_J/(K·mol_of_atoms)": 20.8}, "structure": {"cell": {"a": 9.582, "b": 5.634, "c": 9.891, "beta": 110.74}, "sites": [["Bi", "8f", 0.1366, 0.2163, 0.626], ["Mn", "4c", 0.25, 0.25, 0], ["Mn", "4e", 0, 0.2131, 0.25], ["O", "8f", 0.0981, 0.173, 0.0813], ["O", "8f", 0.1465, 0.4323, 0.3685], ["O", "8f", 0.147, 0.0455, 0.8358]], "relaxed_in": "r²SCAN+U (U = 1.7 eV on Mn)", "starting_structure": "a calculated one from the Materials Project"}, "notes_on_the_results": {"notes": ["Harmonic phonons in the learned potential PET-OMat, which learned PBE, from moving each atom in a supercell at least 11 Å across. The potential itself relaxed the crystal, to 12.88 Å³ per atom, and every value here is for that structure, which DFT didn't relax. The potential has no electric fields, so a polar insulator's LO–TO splitting is missing, and the top of its spectrum may be too low. PET-OMat learned the oxides and fluorides of Mn with a Hubbard U. PET-OMat takes no spins as input, and learned mostly from parallel ones.", "Stability: no mode is imaginary at the wavevectors that were calculated, and the interpolation finds none between them, though it can miss a weak instability to a uniform strain.", "At Γ the optical modes are at 36, 66, 68, 69, 79, 80, 83, 91, 93, 99, 102, 121, 136, 175, 187, 193, 205, 213, 216, 222, 225, 232, 232, 259, 260, 261, 268, 297, 306, 306, 307, 321, 326, 333, 337, 338, 351, 353, 355, 383, 389, 391, 406, 418, 432, 435, 445, 451, 461, 465, 486, 508, 519, 520, 529, 546 and 551 cm⁻¹. The whole spectrum's top is 556 cm⁻¹.", "On the zone's boundary, where a wave doubles the cell, the lowest mode at each point is 33 cm⁻¹ at q = (0, 0, 1/2), 37 cm⁻¹ at q = (1, 0, 0), 48 cm⁻¹ at q = (1/2, 1/2, 1/2), 49 cm⁻¹ at q = (1/2, 1/2, 0) and 51 cm⁻¹ at q = (1, 0, 1/2). The softest has 74% of its kinetic energy on Bi, 13% on O and 13% on Mn. Here q is in the reciprocal axes of the conventional cell.", "The spectrum has no gap wider than 6 cm⁻¹.", "The mean frequency is 282 cm⁻¹. By element it is 92 for Bi, 261 for Mn and 353 for O. At 298 K the root-mean-square displacement along one axis, averaged over all directions, is 0.088 Å for Bi, 0.072 Å for Mn and 0.101 Å for O.", "The zero-point energy is 52.5 meV per atom, and the vibrational free energy, with it, is 15 meV per atom at 298 K, −89 at 600 K and −285 at 1000 K. At 298 K the entropy is 24.7 and the heat capacity at constant volume 20.8 J/(K·mol of atoms), which is 84% of 3R. These leave out anharmonicity, thermal expansion and any part of the electrons or spins.", "Along (ζ, 0, 0), ζ = 0: 0 (×3), 36, 66, 68, 69, 79, 80, 83, 91, 93, 99, 102, 121, 136, 175, 187, 193, 205, 213, 216, 222, 225, 232, 232, 259, 260, 261, 268, 297, 306, 306, 307, 321, 326, 333, 337, 338, 351, 353, 355, 383, 389, 391, 406, 418, 432, 435, 445, 451, 461, 465, 486, 508, 519, 520, 529, 546, 551; ζ = 1/2*: 33, 40, 46, 58, 68, 73, 75, 82, 84, 87, 94, 94, 98, 112, 138, 151, 158, 164, 186, 208, 214, 215, 224, 225, 230, 237, 251, 258, 265, 267, 292, 300, 306 (×2), 318, 325, 342, 345, 350, 366, 377, 379, 382, 392, 404, 404, 417, 435, 436, 446, 466, 466, 482, 497, 497, 506, 537, 538, 542, 543; ζ = 1: 37, 52, 53, 55, 68, 69, 72, 77, 84, 90, 100, 102, 103, 122, 122, 148, 159, 178, 192, 205, 205, 212, 218, 232, 233, 236, 254, 257, 263, 269, 295, 301, 302, 312, 320, 323, 330, 344, 367, 369, 381, 381, 384, 396, 402, 423, 423, 445, 453, 453, 466, 475, 489, 491, 493, 510, 522, 540, 553, 556.", "Along (0, ζ, 0), ζ = 0: as above; ζ = 1/2*: 47, 57, 59, 66, 67, 72, 72, 74, 84, 93, 94, 104, 122, 140, 145, 168, 172, 174, 186, 187, 202, 208, 213, 220, 221, 232, 247, 252, 263, 272, 297, 299, 302, 305, 333, 333, 346, 349, 356, 366, 371, 378, 397, 400, 408, 411, 428, 432, 442, 448, 469, 470, 493, 504, 505, 521, 526, 528, 536, 553; ζ = 1: 37, 52, 53, 55, 68, 69, 72, 77, 84, 90, 100, 102, 103, 122, 122, 148, 159, 178, 192, 205, 205, 212, 218, 232, 233, 236, 254, 257, 263, 269, 295, 301, 302, 312, 320, 323, 330, 344, 367, 369, 381, 381, 384, 396, 402, 423, 423, 445, 453, 453, 466, 475, 489, 491, 493, 510, 522, 540, 553, 556.", "Along (0, 0, ζ), ζ = 0: as above; ζ = 1/4*: 18, 22, 37, 43, 56, 65, 67, 80, 83, 90, 90, 93, 98, 99, 132, 148, 172, 177, 193, 199, 216, 218, 218, 227, 231, 236, 252, 257, 269, 275, 293, 295, 316, 317, 327, 329, 332, 336, 338, 349, 350, 358, 384, 386, 400, 410, 410, 420, 431, 443, 461, 462, 473, 482, 509, 517, 524, 532, 541, 550; ζ = 1/2: 33 (×2), 42 (×2), 60 (×2), 76 (×2), 88 (×2), 92 (×2), 95 (×2), 155 (×2), 164 (×2), 192 (×2), 215 (×2), 226 (×2), 240 (×2), 248 (×2), 283 (×2), 285 (×2), 321 (×2), 329 (×2), 334 (×2), 345 (×2), 357 (×2), 384 (×2), 407 (×2), 416 (×2), 433 (×2), 465 (×2), 480 (×2), 513 (×2), 533 (×2), 541 (×2)."]}, "run_times": {"this_calculation": ["The learned potential PET-OMat, relaxation, and finite-displacement phonons in a supercell (160 atoms, 120 displacements): 38 s on 4 vCPUs (Intel Xeon).", "phonopy, phonon spectrum and thermal properties from given force constants (20 atoms): 3 s on 4 vCPUs (Intel Xeon).", "phonopy, phonon dispersion from given force constants (20 atoms): 1 s on 4 vCPUs (Intel Xeon).", "Together these used 2.8 vCPU-minutes."]}}